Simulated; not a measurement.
{"series": "on α-cristobalite SiO₂(101) with 4.9 single silanols per nm²: first SbL₃ binds at O–H and loses L as HL; and in this step an H atom takes the grafted group's L, as HL", "what_changes": "the ligand L", "about": "These values are gathered from the members' own records, and the series may have further members that aren't given here. A pair of members is compared in the methods that have both. The methods disagree on it if two put it in opposite orders, each by more than any stated margin, and it's otherwise too close to tell if one is within that margin. Signs are counted likewise. A percentage is null where the mean size is within the margin. Agreement between methods doesn't show that they're right.", "quantities": [{"quantity": "the barrier from the lowest earlier minimum on the surface to the saddle, in eV"}, {"quantity": "the largest rise on the whole way from the reactants to the products, any desorption included, in eV", "methods_and_checks": [{"for": ["Cl", "OEt"], "about": "Plane-wave PAW DFT on slabs in the DFT code, with no zero-point terms. A learned potential proposed the structures, r²SCAN+rVV10 converged them, and any other method is a single point on those. This sort of step hasn't been checked against measurements. Where 17 of our saddles' energies from the gas were set against experiments, mostly for small molecules on silicon and metals, r²SCAN+rVV10 was off by 0.38 eV on average (70% of their mean size), and too low in 16. On the same structures the error was 0.30 eV (55%) in rev-vdW-DF2, 0.28 eV (51%) in RPBE. RPBE has no dispersion term, so can put a state that dispersion binds, as it does a large adsorbed molecule, far too high. The methods' agreement is therefore also counted without it. A value “on a cluster” is a hybrid's on the slab, corrected to the named method on a cluster that is cut from it, and so isn't independent of that hybrid's."}, {"for": ["NMe₂"], "about": "Plane-wave PAW DFT on slabs in the DFT code, with no zero-point terms. A learned potential proposed the structures, r²SCAN+rVV10 converged them, and any other method is a single point on those. This sort of step hasn't been checked against measurements. Where 17 of our saddles' energies from the gas were set against experiments, mostly for small molecules on silicon and metals, r²SCAN+rVV10 was off by 0.38 eV on average (70% of their mean size), and too low in 16. On the same structures the error was 0.30 eV (55%) in rev-vdW-DF2, 0.28 eV (51%) in RPBE. RPBE has no dispersion term, so can put a state that dispersion binds, as it does a large adsorbed molecule, far too high. The methods' agreement is therefore also counted without it."}], "members": [{"member": "Cl", "note": "Its radical was aimed by rule, with no wider search.", "r²SCAN+rVV10": 0.4, "CCSD(T) on a cluster": 0.36, "HSE06-D3(BJ)": 0.42, "rev-vdW-DF2": 0.38, "RPBE": 0.1, "ωB97M-V": 0.36}, {"member": "NMe₂", "note": "No path was found."}, {"member": "OEt", "note": "Its own record lists a doubt. Its radical was aimed by rule.", "r²SCAN+rVV10": 0.86, "CCSD(T) on a cluster": 0.82, "HSE06-D3(BJ)": 0.84, "rev-vdW-DF2": 0.82, "RPBE": 0.39, "ωB97M-V": 0.81}], "agreement": {"margin": 0.03, "all methods but CCSD(T) on a cluster and RPBE": {"on_each_member's_sign": {"agree": 2, "disagree": 0}, "on_each_pair's_order": {"agree": 1, "disagree": 0}}, "all methods": {"on_each_member's_sign": {"agree": 2, "disagree": 0}, "on_each_pair's_order": {"agree": 1, "disagree": 0}}, "HSE06-D3(BJ) against r²SCAN+rVV10": {"on_each_member's_sign": {"agree": 2, "disagree": 0}, "on_each_pair's_order": {"agree": 1, "disagree": 0}, "mean_difference": 0.0, "mean_absolute_difference_as_percent_of_the_mean_size": 3.2, "mean_absolute_difference_in_changes_between_members_as_percent_of_their_mean_size": 8.7}, "rev-vdW-DF2 against r²SCAN+rVV10": {"on_each_member's_sign": {"agree": 2, "disagree": 0}, "on_each_pair's_order": {"agree": 1, "disagree": 0}, "mean_difference": -0.03, "mean_absolute_difference_as_percent_of_the_mean_size": 4.8, "mean_absolute_difference_in_changes_between_members_as_percent_of_their_mean_size": 4.3}, "ωB97M-V against r²SCAN+rVV10": {"on_each_member's_sign": {"agree": 2, "disagree": 0}, "on_each_pair's_order": {"agree": 1, "disagree": 0}, "mean_difference": -0.045, "mean_absolute_difference_as_percent_of_the_mean_size": 7.1, "mean_absolute_difference_in_changes_between_members_as_percent_of_their_mean_size": 2.2}, "CCSD(T) on a cluster against r²SCAN+rVV10": {"on_each_member's_sign": {"agree": 2, "disagree": 0}, "on_each_pair's_order": {"agree": 1, "disagree": 0}, "mean_difference": -0.04, "mean_absolute_difference_as_percent_of_the_mean_size": 6.3, "mean_absolute_difference_in_changes_between_members_as_percent_of_their_mean_size": 0.0}, "RPBE against r²SCAN+rVV10": {"on_each_member's_sign": {"agree": 2, "disagree": 0}, "on_each_pair's_order": {"agree": 1, "disagree": 0}, "mean_difference": -0.385, "mean_absolute_difference_as_percent_of_the_mean_size": 61.1, "mean_absolute_difference_in_changes_between_members_as_percent_of_their_mean_size": 37.0}}}, {"quantity": "the saddle's energy from the gas, in eV"}, {"quantity": "the adsorption energy, in eV", "methods_and_checks": ["Plane-wave PAW DFT on slabs in the DFT code, with no zero-point terms. A learned potential proposed the structures, r²SCAN+rVV10 converged them, and any other method is a single point on those. This sort of step hasn't been checked against measurements. Where 17 of our saddles' energies from the gas were set against experiments, mostly for small molecules on silicon and metals, r²SCAN+rVV10 was off by 0.38 eV on average (70% of their mean size), and too low in 16. On the same structures the error was 0.30 eV (55%) in rev-vdW-DF2, 0.28 eV (51%) in RPBE. RPBE has no dispersion term, so can put a state that dispersion binds, as it does a large adsorbed molecule, far too high. The methods' agreement is therefore also counted without it. A value “on a cluster” is a hybrid's on the slab, corrected to the named method on a cluster that is cut from it, and so isn't independent of that hybrid's."], "members": [{"member": "Cl", "note": "Its radical was aimed by rule, with no wider search.", "r²SCAN+rVV10": -0.1, "CCSD(T) on a cluster": 0.01, "HSE06-D3(BJ)": -0.03, "rev-vdW-DF2": -0.1, "RPBE": 0.08, "ωB97M-V": 0.04}, {"member": "OEt", "note": "Its own record lists a doubt. Its radical was aimed by rule.", "r²SCAN+rVV10": -0.07, "CCSD(T) on a cluster": 0.0, "HSE06-D3(BJ)": -0.02, "rev-vdW-DF2": -0.06, "RPBE": 0.07, "ωB97M-V": 0.04}], "agreement": {"margin": 0.03, "all methods but CCSD(T) on a cluster and RPBE": {"on_each_member's_sign": {"agree": 0, "disagree": 2}, "on_each_pair's_order": {"agree": 0, "disagree": 0, "too_close_to_tell": 1}}, "all methods": {"on_each_member's_sign": {"agree": 0, "disagree": 2}, "on_each_pair's_order": {"agree": 0, "disagree": 0, "too_close_to_tell": 1}}, "HSE06-D3(BJ) against r²SCAN+rVV10": {"on_each_member's_sign": {"agree": 0, "disagree": 0, "too_close_to_tell": 2}, "on_each_pair's_order": {"agree": 0, "disagree": 0, "too_close_to_tell": 1}, "mean_difference": 0.06, "mean_absolute_difference_as_percent_of_the_mean_size": 70.6, "mean_absolute_difference_in_changes_between_members_as_percent_of_their_mean_size": null}, "rev-vdW-DF2 against r²SCAN+rVV10": {"on_each_member's_sign": {"agree": 2, "disagree": 0}, "on_each_pair's_order": {"agree": 0, "disagree": 0, "too_close_to_tell": 1}, "mean_difference": 0.005, "mean_absolute_difference_as_percent_of_the_mean_size": 5.9, "mean_absolute_difference_in_changes_between_members_as_percent_of_their_mean_size": null}, "ωB97M-V against r²SCAN+rVV10": {"on_each_member's_sign": {"agree": 0, "disagree": 2}, "on_each_pair's_order": {"agree": 0, "disagree": 0, "too_close_to_tell": 1}, "mean_difference": 0.125, "mean_absolute_difference_as_percent_of_the_mean_size": 147.1, "mean_absolute_difference_in_changes_between_members_as_percent_of_their_mean_size": null}, "CCSD(T) on a cluster against r²SCAN+rVV10": {"on_each_member's_sign": {"agree": 0, "disagree": 0, "too_close_to_tell": 2}, "on_each_pair's_order": {"agree": 0, "disagree": 0, "too_close_to_tell": 1}, "mean_difference": 0.09, "mean_absolute_difference_as_percent_of_the_mean_size": 105.9, "mean_absolute_difference_in_changes_between_members_as_percent_of_their_mean_size": null}, "RPBE against r²SCAN+rVV10": {"on_each_member's_sign": {"agree": 0, "disagree": 2}, "on_each_pair's_order": {"agree": 0, "disagree": 0, "too_close_to_tell": 1}, "mean_difference": 0.16, "mean_absolute_difference_as_percent_of_the_mean_size": 188.2, "mean_absolute_difference_in_changes_between_members_as_percent_of_their_mean_size": null}}}, {"quantity": "the reaction energy, in eV", "methods_and_checks": [{"for": ["Cl", "OEt"], "about": "Plane-wave PAW DFT on slabs in the DFT code, with no zero-point terms. A learned potential proposed the structures, r²SCAN+rVV10 converged them, and any other method is a single point on those. This sort of step hasn't been checked against measurements. Where 17 of our saddles' energies from the gas were set against experiments, mostly for small molecules on silicon and metals, r²SCAN+rVV10 was off by 0.38 eV on average (70% of their mean size), and too low in 16. On the same structures the error was 0.30 eV (55%) in rev-vdW-DF2, 0.28 eV (51%) in RPBE. RPBE has no dispersion term, so can put a state that dispersion binds, as it does a large adsorbed molecule, far too high. The methods' agreement is therefore also counted without it. A value “on a cluster” is a hybrid's on the slab, corrected to the named method on a cluster that is cut from it, and so isn't independent of that hybrid's."}, {"for": ["NMe₂"], "about": "Plane-wave PAW DFT on slabs in the DFT code, with no zero-point terms. A learned potential proposed the structures, r²SCAN+rVV10 converged them, and any other method is a single point on those. This sort of step hasn't been checked against measurements. Where 17 of our saddles' energies from the gas were set against experiments, mostly for small molecules on silicon and metals, r²SCAN+rVV10 was off by 0.38 eV on average (70% of their mean size), and too low in 16. On the same structures the error was 0.30 eV (55%) in rev-vdW-DF2, 0.28 eV (51%) in RPBE. RPBE has no dispersion term, so can put a state that dispersion binds, as it does a large adsorbed molecule, far too high. The methods' agreement is therefore also counted without it."}], "members": [{"member": "Cl", "note": "Its radical was aimed by rule, with no wider search.", "r²SCAN+rVV10": -0.78, "HSE06-D3(BJ)": -0.79, "rev-vdW-DF2": -0.9, "RPBE": -1.04, "ωB97M-V": -0.9}, {"member": "NMe₂", "r²SCAN+rVV10": -1.38, "HSE06-D3(BJ)": -1.43, "rev-vdW-DF2": -1.49, "RPBE": -1.99, "ωB97M-V": -1.49}, {"member": "OEt", "note": "Its own record lists a doubt. In RPBE another of its products lies lower. Its radical was aimed by rule.", "r²SCAN+rVV10": -0.79, "HSE06-D3(BJ)": -0.86, "rev-vdW-DF2": -0.95, "RPBE": -1.41, "ωB97M-V": -0.88}], "agreement": {"margin": 0.03, "all methods but RPBE": {"on_each_member's_sign": {"agree": 3, "disagree": 0}, "on_each_pair's_order": {"agree": 2, "disagree": 0, "too_close_to_tell": 1}}, "all methods": {"on_each_member's_sign": {"agree": 3, "disagree": 0}, "on_each_pair's_order": {"agree": 2, "disagree": 0, "too_close_to_tell": 1}}, "HSE06-D3(BJ) against r²SCAN+rVV10": {"on_each_member's_sign": {"agree": 3, "disagree": 0}, "on_each_pair's_order": {"agree": 2, "disagree": 0, "too_close_to_tell": 1}, "mean_difference": -0.0433, "mean_absolute_difference_as_percent_of_the_mean_size": 4.4, "mean_absolute_difference_in_changes_between_members_as_percent_of_their_mean_size": 10.0}, "rev-vdW-DF2 against r²SCAN+rVV10": {"on_each_member's_sign": {"agree": 3, "disagree": 0}, "on_each_pair's_order": {"agree": 2, "disagree": 0, "too_close_to_tell": 1}, "mean_difference": -0.13, "mean_absolute_difference_as_percent_of_the_mean_size": 13.2, "mean_absolute_difference_in_changes_between_members_as_percent_of_their_mean_size": 8.3}, "ωB97M-V against r²SCAN+rVV10": {"on_each_member's_sign": {"agree": 3, "disagree": 0}, "on_each_pair's_order": {"agree": 2, "disagree": 0, "too_close_to_tell": 1}, "mean_difference": -0.107, "mean_absolute_difference_as_percent_of_the_mean_size": 10.8, "mean_absolute_difference_in_changes_between_members_as_percent_of_their_mean_size": 5.0}, "RPBE against r²SCAN+rVV10": {"on_each_member's_sign": {"agree": 3, "disagree": 0}, "on_each_pair's_order": {"agree": 2, "disagree": 0, "too_close_to_tell": 1}, "mean_difference": -0.497, "mean_absolute_difference_as_percent_of_the_mean_size": 50.5, "mean_absolute_difference_in_changes_between_members_as_percent_of_their_mean_size": 60.0}}}]}